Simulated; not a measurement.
{"formula": "Ca5Pt4Au", "space_group": "P4/mmm", "property": "surface energy and work function", "of": {"face": "(0 0 1)", "terminations": ["Au, with Ca at 1.93 Å beneath it as cut", "Ca, with Pt at 1.66 Å, Ca at 3.41 Å, Pt at 5.10 Å, Ca at 6.81 Å, Pt at 8.52 Å, Ca at 10.21 Å and Pt at 11.95 Å beneath it as cut"]}, "method": {"name": "r²SCAN on a slab", "program": "dft", "known_error": "In our r²SCAN tests, work functions were 0.2 eV too low on average and up to 0.7 (37 faces of 16 crystals), and five elements' mean surface energies within 21% of measurement; compounds' are untested."}, "notes": ["The surface stress is rough: in our test on one face of a metal, it went from 0.8 to 1.9 N/m with the mesh and the thickness.", "The cut breaks 32.7 Ca–Au (3.14 Å) and 8.2 Pt–Au (3.59 Å) bonds per nm², for the two new faces together.", "The slab's two sides differ, so its energy and stress are their means, and any pair of numbers is in the order of the terminations.", "The slab is bare and stoichiometric. A learned potential (PET-OMat) chose its cut and starting positions, from which r²SCAN relaxed it, with its middle held. A reconstruction may have been missed, and no other thickness was tried.", "The values leave out spin–orbit coupling."], "structure": {"cell": {"a": 3.497, "c": 17.476}, "sites": [["Ca", "1a", 0, 0, 0], ["Ca", "2g", 0, 0, 0.1946], ["Ca", "2g", 0, 0, 0.3897], ["Pt", "2h", 0.5, 0.5, 0.0979], ["Pt", "2h", 0.5, 0.5, 0.2944], ["Au", "1d", 0.5, 0.5, 0.5]], "relaxed_in": "r²SCAN", "starting_structure": "a calculated one from the Alexandria database", "slab": {"atoms": 10, "thickness_A": 17.5, "surface_cell": {"a": 3.5, "b": 3.5, "gamma": 90.0}}}, "values": {"mean_surface_energy_J_per_m2": 1.03, "work_function_eV": [4.8, 2.96], "mean_tensile_surface_stress_averaged_over_directions_N_per_m": 0.0, "outer_atoms_move_out_from_slab_middle_A": [{"Au": -0.17}, {"Ca": -0.09}]}, "ground_state": {"method": "r²SCAN", "program": "dft", "energy_above_hull_meV_per_atom": 34, "magnetic_order": "none"}, "notes_on_the_results": {"notes": ["Another cut of this face gives 0.94 J/m²."]}, "run_times": {"this_property": ["The learned potential PET-OMat, first guess at the structure, which DFT may not use (10 atoms): 9 s on 4 vCPUs (Intel Xeon).", "The learned potential PET-OMat, screening and relaxations of candidate slabs, 4 runs (at most 112 atoms): from 27 s (1 face) to 4.9 min (15 faces) on 16 vCPUs, summing to 6.6 min.", "r²SCAN relaxation in a fixed cell, 5 runs (cell with vacuum): from 21 s (10 atoms, 121 k-points, 4 steps) to 2.4 min (30 atoms, 33 k-points, 5 steps) on 16 vCPUs (Intel Xeon), summing to 6.4 min.", "r²SCAN single point, 8 runs: from 16 s (10 atoms, 1,024 k-points) to 4.2 min (30 atoms, 64 k-points, cell with vacuum) on 16 vCPUs (Intel Xeon), summing to 12 min.", "r²SCAN single point (10 atoms, 256 k-points, cell with vacuum): 87 s on 4 vCPUs (Intel Xeon).", "Together these used 6.9 vCPU-hours.", "These runs were for 5 cuts of its faces together."]}}